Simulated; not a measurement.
{"formula": "FeNi12Ga3", "space_group": "P4/mmm", "property": "electric field gradients and quadrupole couplings", "method": {"name": "r²SCAN", "program": "our DFT code", "known_error": "In our tests on 74 crystals, none a known magnet or with a U, 83 quadrupole couplings lay typically 10% from the measured ones, but small ones can be far off, and in four salts with nearly degenerate d orbitals Fe's Mössbauer splittings were mostly 1.6 to 3 times too large."}, "notes": ["The gradients are for atoms at rest. Vzz is the tensor's principal value of largest size. A coupling is the size of eQVzz/h, for the isotope's tabulated quadrupole moment Q (Stone, IAEA, INDC(NDS)-0833, 2021). A site's number counts its element's sites in the structure's order.", "The gradients are those of the magnetic state, whose order, uneven filling of the orbitals or slight distortion can give a site a gradient or an asymmetry that the structure's symmetry forbids. Where it makes a site's atoms differ, the largest is given. An NQR line leaves out the hyperfine field of that order, which would split it.", "The remaining notes are on the crystal's structure and ground state.", "r²SCAN can give a metal moments that are too large, or that the real one lacks, and can choose the wrong order."], "caution": "Some of these results are doubtful; see the notes after them.", "values": {"sites": {"Fe": {"Vzz_1e21_V_per_m2": 0.55, "asymmetry": 0.0}, "Ni1": {"Vzz_1e21_V_per_m2": 0.48, "asymmetry": 0.0, "isotope": "61Ni", "quadrupole_coupling_size_MHz": 1.88, "highest_NQR_line_MHz": 0.941}, "Ni2": {"Vzz_1e21_V_per_m2": -1.61, "asymmetry": 0.0, "isotope": "61Ni", "quadrupole_coupling_size_MHz": 6.32, "highest_NQR_line_MHz": 3.16}, "Ni3": {"Vzz_1e21_V_per_m2": -1.53, "asymmetry": 0.0, "isotope": "61Ni", "quadrupole_coupling_size_MHz": 5.98, "highest_NQR_line_MHz": 2.99}, "Ni4": {"Vzz_1e21_V_per_m2": 0.48, "asymmetry": 0.65, "isotope": "61Ni", "quadrupole_coupling_size_MHz": 1.89, "highest_NQR_line_MHz": 1.01}, "Ni5": {"Vzz_1e21_V_per_m2": -1.91, "asymmetry": 0.11, "isotope": "61Ni", "quadrupole_coupling_size_MHz": 7.46, "highest_NQR_line_MHz": 3.74}, "Ga1": {"Vzz_1e21_V_per_m2": -0.01}, "Ga2": {"Vzz_1e21_V_per_m2": 0.06, "asymmetry": 0.0, "Vzz_axis": "along c", "isotope": "69Ga", "quadrupole_coupling_size_MHz": 0.259, "highest_NQR_line_MHz": 0.129}}}, "structure": {"cell": {"a": 3.536, "c": 14.112}, "sites": [["Fe", "1a", 0, 0, 0], ["Ni", "1c", 0.5, 0.5, 0], ["Ni", "1d", 0.5, 0.5, 0.5], ["Ni", "2h", 0.5, 0.5, 0.249], ["Ni", "4i", 0, 0.5, 0.1223], ["Ni", "4i", 0, 0.5, 0.3743], ["Ga", "1b", 0, 0, 0.5], ["Ga", "2g", 0, 0, 0.2495]], "relaxed_in": "r²SCAN", "starting_structure": "a calculated one from the Alexandria database"}, "ground_state": {"method": "r²SCAN", "program": "our DFT code", "energy_above_hull_meV_per_atom": 0, "magnetic_order": "ferromagnetic"}, "notes_on_the_results": {"notes": ["At Ga1, a coarser mesh of k-points changes the gradient by 280%.", "At Ga2, a coarser mesh of k-points changes the gradient by 33%.", "By Löwdin's projections, Ga1's p orbital along the axis of Vzz holds 0.87 electrons, and the two across it 0.87 each on average; Ga2's p orbital along the axis of Vzz holds 0.91 electrons, and the two across it 0.88 each on average. These counts move charge from anions to cations, so they compare only between sites with like neighbours, and to about 0.03 electron. In our tests an imbalance of under 0.2 electron followed the gradient poorly.", "The gradient at Ni1, Ni2, Ni3, Ni4 and Ni5 is less sure than the known error says. In our repeats of gradients over 0.3 × 10²¹ V/m² that passed our other checks, our DFT code's and VASP's sizes differed by over a quarter at 17 of 48 sites of Ni and 12 of 44 of Ir, against 4% of all others.", "At Fe, Ni1, Ni2, Ni3, Ni4 and Ni5, a coarser mesh of k-points may change the gradient by up to a quarter, or by 0.04 × 10²¹ V/m² where it is small.", "At Ga1 the asymmetry comes out as 0.00, with Vzz along c, and 69Ga's coupling and highest NQR line as 0.021 and 0.011 MHz. Only Vzz is given as a value, and it shows only that the gradient is near zero, since in a metal so small a one may be mostly the k-mesh's noise."]}, "run_times": {"this_property": ["Our DFT code, r²SCAN single point with electric field gradients, 2 runs (16 atoms, spin-polarised): 48 s (484 k-points) and 69 s (1,014 k-points) on 16 vCPUs (AMD EPYC).", "Our DFT code, r²SCAN single point (16 atoms, 1,176 k-points, spin-polarised): 93 s on 16 vCPUs (AMD EPYC).", "Together these used 56 vCPU-minutes."]}}